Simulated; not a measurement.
{"formula": "NdVGe3", "space_group": "P6_3/mmc", "property": "orbital make-up of the electronic states", "method": {"name": "r²SCAN, with Löwdin's projections of the states", "program": "our DFT code", "known_error": "In our tests on 61 crystals, our DFT code and VASP agreed within 0.05 eV on a centre and 1 point on a share nine times in ten, but another choice of orbitals often changes a share by 10 to 60% of itself, and typically moves a centre by 0.1 eV, or by 0.3 for an early metal's d and 0.7 for a metal's p."}, "notes": ["Our DFT code projects the states on free atoms' orbitals, made orthogonal by Löwdin's method, and our own script averages over energy, so counts and shares are approximate.", "A shell's centre is the mean energy of the middle 80% of its filled states, over all its element's atoms, and its marks are the means around their 10% and 90% points. Its count includes its share of the bonds, so a formally empty shell has one too.", "Energies are from the Fermi level, and states are counted down to −17 eV. A shell may have gaps between its marks, so its centre is a mean and needn't be a level. Weight in a distant band can pull a mark far out, and the centre too.", "Densities of states are of both spins, and are converged to about 5%, except beside narrow peaks and in dips. Those at the Fermi level are averaged over about 0.1 eV, so beside a steep edge they take in its tail.", "The rest of the states lies in shells that aren't named, such as most elements' outer s, or in no orbital, as between the atoms. Most metals' empty p shells aren't projected on, so their neighbours' counts and shares take in part of that weight.", "The d shell of Nd is wide enough to take in part of the neighbours' states, so its weight in the filled states and at the Fermi level can be too high.", "The remaining notes are on the crystal's structure and ground state.", "Nd is calculated as trivalent, with its 4f electrons held in the core, so their moment and levels are left out. Its PAW file is pslibrary's, regenerated with an added f projector that was set by agreement with VASP.", "r²SCAN can give a metal moments that are too large, or that the real one lacks, and can choose the wrong order."], "structure": {"cell": {"a": 6.216, "c": 5.746}, "sites": [["Nd", "2c", "1/3", "2/3", 0.25], ["V", "2a", 0, 0, 0], ["Ge", "6h", 0.8029, 0.6058, 0.25]], "relaxed_in": "r²SCAN", "starting_structure": "a calculated one from the Materials Project"}, "values": {"filled_shells": {"Nd 5d": {"electrons_per_atom": 2.2, "centre_eV": -3.36, "lower_mark_eV": -8.8, "upper_mark_eV": -1.0}, "V 3d": {"electrons_per_atom": 4.0, "centre_eV": -1.64, "lower_mark_eV": -4.3, "upper_mark_eV": -0.3}, "Ge 4s": {"electrons_per_atom": 1.4, "centre_eV": -8.87, "lower_mark_eV": -11.5, "upper_mark_eV": -5.3}, "Ge 4p": {"electrons_per_atom": 2.8, "centre_eV": -3.18, "lower_mark_eV": -7.4, "upper_mark_eV": -1.0}}, "states_at_the_fermi_level_per_eV_per_atom": 0.15, "mean_states_per_eV_per_atom_in_ranges_from_the_fermi_level": {"−1.5 to 0 eV": 0.58, "−0.3 to 0 eV": 0.45, "0 to 0.3 eV": 0.072, "0 to 1.5 eV": 0.47}, "shares_at_the_fermi_level_percent": {"V 3d": 63, "Ge 4p": 25, "Nd 5d": 8, "Ge 4s": 1, "the rest": 3}, "states_at_the_fermi_level_per_eV_per_atom_of_its_element": {"Nd 5d": 0.06, "V 3d": 0.46, "Ge 4s": 0.002, "Ge 4p": 0.061}}, "ground_state": {"method": "r²SCAN", "program": "our DFT code", "energy_above_hull_meV_per_atom": 0, "magnetic_order_without_4f_moments": "antiferromagnetic"}, "notes_on_the_results": {"notes": ["Within 1.5 eV of the Fermi level the density of states, per eV and atom and averaged over about 0.1 eV, is highest (0.98) at the upper end of that range. Within 1.5 eV of the Fermi level it is lowest (0.072) at +0.20 eV."]}, "run_times": {"this_property": ["Our DFT code, r²SCAN single point with density of states (10 atoms, 294 k-points, 12×12×12 k-mesh for the density of states, spin-polarised): 42 s on 16 vCPUs (AMD EPYC)."]}}